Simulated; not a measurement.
{"formula": "Sb2Se3", "space_group": "Pnma", "property": "a dopant's or impurity's charge states, levels and formation energy", "of": {"defect": "interstitial As"}, "series": ["Guests between the atoms in Sb2Se3 (Pnma)", "As between the atoms in different crystals"], "results": {"r²SCAN+rVV10": {"method": {"name": "r²SCAN+rVV10 supercell at one k-point, searched from several starting structures in PBEsol, corrected for its size, and set against HSE06's band edges, with the energies of the states that are stable or nearly so from a larger supercell of 120 atoms at four k-points", "program": "VASP 6.6.1 for the supercells and the alignment of the band edges, and our DFT code for the host's permittivities, gap in HSE06 and competing phases, with our own scripts for the search, the relaxations and the size correction", "known_error": "As it's run here, against 10 measured levels of interstitials (all in Si or Ge), this method was 0.08 eV off on average, or 7% of the gap (18% at worst), where guessing mid-gap is 27% off. Any that it didn't find in the gap (2) count as at its edge. That passed our mark. The tests of the method as it's run here weren't blind: the calculation, and our rules for which values count, were refined after results on those cases had been seen, though nothing was fitted to them. Formation energies were checked only for 8 interstitial 3d metals in Si, and were 0.43 eV (16%) from measured ones on average, and mostly too low.", "formation_energies": "They are VASP's, all lowered by 0.03 eV, which is our DFT code's difference from it on single points at a charge of +3, each with its own elements. That is because VASP's PAW files here are lighter."}, "values": {"host_band_gap_in_HSE06_eV": 1.41, "stable_charges": [3, 1, -1, -3], "further_charges_may_be_stable": true, "transition_levels": [{"charges": "+3/+1", "above_valence_band_eV": 0.73, "below_conduction_band_eV": 0.68}, {"charges": "+1/-1", "above_valence_band_eV": 0.78, "below_conduction_band_eV": 0.64}, {"charges": "-1/-3", "above_valence_band_eV": 1.27, "below_conduction_band_eV": 0.15}], "formation_energy_with_fermi_level_at_valence_band_top_eV": {"+3": -0.85, "+2": -0.06, "+1": 0.61, "0": 1.55, "-1": 2.16, "-2": 3.8, "-3": 4.69}, "formation_energy_with_fermi_level_in_mid_gap_eV": 1.27, "growth_for_these_energies": {"favours_the_defect": "most", "chemical_potentials_from_elements_at_0_K_eV": {"As": 0.0}, "in_equilibrium_with": ["elemental As"]}}, "bader_charges": {"method": "Bader's partition of r²SCAN+rVV10's density in our DFT code, on VASP's structures and spins, in units of e. They are usually much smaller than formal charges.", "by_the_cell's_charge": {"+3": {"guest": 0.38, "nearest_neighbours": [{"element": "Sb", "count": 1, "mean_charge": 1.04, "in_the_perfect_crystal": 1.01}, {"element": "Se", "count": 2, "mean_charge": -0.47, "in_the_perfect_crystal": -0.66}]}, "+1": {"nearest_neighbours": [{"element": "Sb", "count": 1, "mean_charge": 0.8, "in_the_perfect_crystal": 1.01}, {"element": "Se", "count": 3, "mean_charge": -0.54, "in_the_perfect_crystal": -0.67}]}, "−1": {"guest": -0.22, "nearest_neighbours": [{"element": "Sb", "count": 3, "mean_charge": 0.91, "in_the_perfect_crystal": 1.0}, {"element": "Se", "count": 1, "mean_charge": -0.5, "in_the_perfect_crystal": -0.69}]}, "−3": {"nearest_neighbours": [{"element": "Sb", "count": 3, "mean_charge": 0.81, "in_the_perfect_crystal": 1.01}, {"element": "Se", "count": 2, "mean_charge": -0.66, "in_the_perfect_crystal": -0.68}]}}}, "second_code": {"method": "Our DFT code repeated the stable states in r²SCAN+rVV10 as single points on VASP's structures and spins, with its own PAW files and its own energies of the elements. It then searched each for a lower electronic state, with the spin free and the atoms held. The structures, the band edges, any change in a larger supercell and any hydrogen-like estimate are taken from the first calculation, so those aren't checked.", "levels_above_valence_band": {"(+3/+1)": {"VASP_eV": 0.73, "dft_eV": 0.74, "difference_as_percent_of_the_gap": 0.9}, "(+1/−1)": {"VASP_eV": 0.78, "dft_eV": 0.79, "difference_as_percent_of_the_gap": 0.9}, "(−1/−3)": {"VASP_eV": 1.27, "dft_eV": 1.29, "difference_as_percent_of_the_gap": 1.5}}, "formation_energy_from_the_elements_in_mid_gap": {"VASP_eV": 1.3, "dft_eV": 1.27, "difference_as_percent": -2.6}, "search_by_charge": {"+3": "It found no state more than 0.05 eV lower.", "+1": "It found no state more than 0.05 eV lower.", "−1": "It found no state more than 0.05 eV lower.", "−3": "It found no state more than 0.05 eV lower."}}}, "HSE06": {"method": {"name": "HSE06 supercell at one k-point, with the atoms relaxed from where r²SCAN+rVV10 left them after a search in PBEsol, and corrected for its size, with r²SCAN+rVV10's changes of energy in a larger supercell of 120 atoms at four k-points", "program": "Our DFT code, after the semilocal runs in VASP 6.6.1, with our own scripts for the search, the relaxations and the size correction", "known_error": "As it's run here, against 9 measured levels of interstitials (all in Si or Ge), this method was 0.13 eV off on average, or 12% of the gap (28% at worst), where guessing mid-gap is 26% off. Any that it didn't find in the gap (2) count as at its edge. That missed our pass mark, since it lacked over a fifth of the levels. It gave no value for 1 more. The tests of the method as it's run here weren't blind: the calculation, and our rules for which values count, were refined after results on those cases had been seen, though nothing was fitted to them."}, "values": {"host_band_gap_eV": 1.44, "stable_charges": [3, 1, -1, -3], "further_charges_may_be_stable": true, "transition_levels": [{"charges": "+3/+1", "above_valence_band_eV": 0.72, "below_conduction_band_eV": 0.72}, {"charges": "+1/-1", "above_valence_band_eV": 0.89, "below_conduction_band_eV": 0.55}, {"charges": "-1/-3", "above_valence_band_eV": 1.32, "below_conduction_band_eV": 0.12}]}}, "DD-RSH-CAM": {"method": {"name": "DD-RSH-CAM supercell at one k-point, with the atoms relaxed from where r²SCAN+rVV10 left them after a search in PBEsol, and corrected for its size, with r²SCAN+rVV10's changes of energy in a larger supercell of 120 atoms at four k-points", "program": "Our DFT code, after the semilocal runs in VASP 6.6.1, with our own scripts for the search, the relaxations and the size correction", "known_error": "As it's run here, against 9 measured levels of interstitials (all in Si or Ge), this method was 0.23 eV off on average, or 20% of the gap (54% at worst), and mostly too high, where guessing mid-gap is 26% off. Any that it didn't find in the gap (2) count as at its edge. That missed our pass mark, since it lacked over a fifth of the levels. It gave no value for 1 more. The tests of the method as it's run here weren't blind: the calculation, and our rules for which values count, were refined after results on those cases had been seen, though nothing was fitted to them."}, "values": {"host_band_gap_eV": 1.37, "stable_charges": [3, 1, -1, -3], "further_charges_may_be_stable": true, "transition_levels": [{"charges": "+3/+1", "above_valence_band_eV": 0.69, "below_conduction_band_eV": 0.68}, {"charges": "+1/-1", "above_valence_band_eV": 0.84, "below_conduction_band_eV": 0.53}, {"charges": "-1/-3", "above_valence_band_eV": 1.27, "below_conduction_band_eV": 0.11}]}}}, "formation_energy_from_the_elements_in_mid_gap": {"about": "The guest comes from its element at 0 K, and any atom that it replaces returns to its own, so no compound limits their chemical potentials. The Fermi level is in the middle of HSE06's gap, and each method has its own lowest charge there. The elements have r²SCAN's structures and magnetic orders in each method, but for weak moments and moves worth under 0.05 eV, and any change that r²SCAN found in a larger supercell is added in each. Unless it's noted otherwise, the r²SCAN and rev-vdW-DF2 values are VASP's, shifted by our DFT code's difference from it on single points in r²SCAN. The HSE06 value comes from the same code and supercells as its levels, with no dispersion forces. The rev-vdW-DF2 value comes from single points in VASP on r²SCAN's structures and spins, at each charge within 0.5 eV of the lowest in r²SCAN. HSE06's and rev-vdW-DF2's formation energies haven't been checked against measurements.", "r²SCAN+rVV10": {"program": "VASP, shifted towards our DFT code", "charge": 3, "energy_eV": 1.27}, "HSE06": {"program": "our DFT code", "charge": 3, "energy_eV": 1.38, "by_charge_with_fermi_level_at_valence_band_top_eV": {"+3": -0.78, "+1": 0.67, "−1": 2.45, "−3": 5.09}}, "rev-vdW-DF2": {"program": "VASP, shifted towards our DFT code", "charge": 3, "energy_eV": 1.09}, "agreement": {"on_the_sign": "they agree", "spread_eV": 0.29, "spread_as_percent_of_the_mean_size": 23}}, "explaining_quantities": {"about": "These are for the first supercell, and the charges that came out stable, except those whose energy is only an estimate. Each functional relaxes from the last one's structure, and stops once it's predicted to gain under 8 meV more (16 in r²SCAN, after its first step), so distances may be a few hundredths of an Å off its own minimum, or still the last one's. One k-point can split bonds that should be equal, by as much as 6% for a soft centre in a narrow gap, and so a splitting of that size doesn't show a real distortion. A guest's move off its site may be false too. Orbitals are Kohn–Sham ones at the supercell's one k-point, which misses the band edges, and count from that functional's own valence-band top with no correction for the cell's charge, so they aren't transition levels. The nearest atoms needn't all be bonded.", "host_band_edges_on_r²SCAN+rVV10's_structure_with_the_mean_potentials_aligned": {"r²SCAN+rVV10": {"valence_band_top_eV": 0.0, "conduction_band_bottom_eV": 1.09}, "HSE06": {"valence_band_top_eV": -0.21, "conduction_band_bottom_eV": 1.21}}, "host_static_permittivity_in_r²SCAN_principal_values": [12.8, 101.4, 108.6], "r²SCAN+rVV10": {"moments_and_shares": "within VASP's atomic spheres", "by_charge": {"+3": {"nearest_atoms_Å": {"Se": [2.35, 2.39], "Sb": [2.81, 3.03]}, "largest_move_of_a_host_atom_Å": 0.55, "the_cell's_moment_μB": 0, "highest_filled_orbital": {"eV": -0.15, "percent_on_the_guest": 0}, "lowest_empty_orbital": {"eV": 0.68, "percent_on_the_guest": 18}}, "+1": {"nearest_atoms_Å": {"Se": [2.39, 2.46, 2.89], "Sb": [2.67, 2.99]}, "largest_move_of_a_host_atom_Å": 1.69, "the_cell's_moment_μB": 0, "highest_filled_orbital": {"eV": -0.08, "percent_on_the_guest": 5}, "lowest_empty_orbital": {"eV": 1.28, "percent_on_the_guest": 5}}, "-1": {"nearest_atoms_Å": {"Se": [2.33], "Sb": [2.64, 2.71, 2.77]}, "largest_move_of_a_host_atom_Å": 1.57, "the_cell's_moment_μB": 0, "highest_filled_orbital": {"percent_on_the_guest": 10}, "lowest_empty_orbital": {"eV": 1.31, "percent_on_the_guest": 2}}, "-3": {"nearest_atoms_Å": {"Se": [2.49, 2.93], "Sb": [2.62, 2.82, 2.93]}, "largest_move_of_a_host_atom_Å": 1.35, "the_cell's_moment_μB": 0, "highest_filled_orbital": {"eV": 0.5}, "lowest_empty_orbital": {"eV": 1.34, "percent_on_the_guest": 1}}}}, "HSE06": {"moments_and_shares": "Hirshfeld's and Voronoi's, in our DFT code", "by_charge": {"+3": {"nearest_atoms_Å": {"Se": [2.33, 2.37], "Sb": [2.81, 3.07]}, "largest_move_of_a_host_atom_Å": 0.57, "the_cell's_moment_μB": 0, "highest_filled_orbital": {"eV": -0.15, "percent_on_the_guest": 1}, "lowest_empty_orbital": {"eV": 1.1}}, "+1": {"nearest_atoms_Å": {"Se": [2.38, 2.43, 2.92], "Sb": [2.68]}, "largest_move_of_a_host_atom_Å": 1.72, "the_cell's_moment_μB": 0, "highest_filled_orbital": {"eV": -0.08, "percent_on_the_guest": 7}, "lowest_empty_orbital": {"eV": 1.7, "percent_on_the_guest": 3}}, "-1": {"nearest_atoms_Å": {"Se": [2.32], "Sb": [2.62, 2.7, 2.76]}, "largest_move_of_a_host_atom_Å": 1.58, "the_cell's_moment_μB": 0, "highest_filled_orbital": {"eV": 0.34, "percent_on_the_guest": 11}, "lowest_empty_orbital": {"eV": 1.77, "percent_on_the_guest": 1}}, "-3": {"nearest_atoms_Å": {"Se": [2.46, 2.96], "Sb": [2.61, 2.81, 2.93]}, "largest_move_of_a_host_atom_Å": 1.36, "the_cell's_moment_μB": 0, "highest_filled_orbital": {"eV": 0.56, "percent_on_the_guest": 21}, "lowest_empty_orbital": {"eV": 1.73, "percent_on_the_guest": 1}}}}, "DD-RSH-CAM": {"moments_and_shares": "Hirshfeld's and Voronoi's, in our DFT code", "by_charge": {"+3": {"nearest_atoms_Å": {"Se": [2.33, 2.38], "Sb": [2.82, 3.06]}, "largest_move_of_a_host_atom_Å": 0.57, "the_cell's_moment_μB": 0, "highest_filled_orbital": {"eV": -0.16, "percent_on_the_guest": 1}, "lowest_empty_orbital": {"eV": 1.04, "percent_on_the_guest": 18}}, "+1": {"nearest_atoms_Å": {"Se": [2.38, 2.43, 2.9], "Sb": [2.69]}, "largest_move_of_a_host_atom_Å": 1.72, "the_cell's_moment_μB": 0, "highest_filled_orbital": {"eV": -0.08, "percent_on_the_guest": 6}, "lowest_empty_orbital": {"eV": 1.62, "percent_on_the_guest": 3}}, "-1": {"nearest_atoms_Å": {"Se": [2.32], "Sb": [2.63, 2.71, 2.77]}, "largest_move_of_a_host_atom_Å": 1.58, "the_cell's_moment_μB": 0, "highest_filled_orbital": {"percent_on_the_guest": 11}, "lowest_empty_orbital": {"eV": 1.69, "percent_on_the_guest": 1}}, "-3": {"nearest_atoms_Å": {"Se": [2.47, 2.95], "Sb": [2.62, 2.83, 2.92]}, "largest_move_of_a_host_atom_Å": 1.36, "the_cell's_moment_μB": 0, "highest_filled_orbital": {"eV": 0.53, "percent_on_the_guest": 21}, "lowest_empty_orbital": {"eV": 1.66, "percent_on_the_guest": 1}}}}}, "structure": {"host": {"relaxed_in": "r²SCAN+rVV10", "relaxed_by": "our DFT code", "cell": {"a": 12.011, "b": 3.989, "c": 11.609}, "sites": [["Sb", "4c", 0.0304, 0.25, 0.171], ["Sb", "4c", 0.3552, 0.25, 0.9615], ["Se", "4c", 0.0531, 0.25, 0.6286], ["Se", "4c", 0.2104, 0.25, 0.3061], ["Se", "4c", 0.3721, 0.25, 0.5542]], "starting_structure": "a measured one from the Crystallography Open Database"}, "defect_in_r²SCAN+rVV10": {"supercell_vectors_Å": [[0.0, 0.0, -11.609], [0.0, -11.966, 0.0], [-12.011, 0.0, 0.0]], "the_16_nearest_atoms_from_the_guest_by_charge_Å": {"+3": [["Se", -1.38, 1.44, 1.24], ["Se", 0.12, 1.02, -2.16], ["Sb", 2.45, 1.01, 0.92], ["Sb", -2.61, -1.23, -0.91], ["Se", 1.29, -1.02, 3.09], ["Se", 0.33, -2.94, -1.89], ["Se", -1.63, -3.05, 1.0], ["Se", 3.4, -1.02, -0.62], ["Sb", 2.21, -3.01, 0.68], ["Sb", 1.55, -1.03, -3.37], ["Sb", -2.39, 3.06, -0.84], ["Se", 1.33, 2.9, 2.97], ["Se", 3.33, 2.9, -0.65], ["Se", -3.49, 0.92, -2.71], ["Se", -2.56, -1.0, 3.93], ["Sb", 1.62, 3.19, -3.42]], "+1": [["Se", 1.83, 0.88, 1.27], ["Se", 1.19, -1.05, -1.88], ["Sb", -1.24, 2.2, -0.88], ["Se", -1.3, -1.0, 2.38], ["Sb", -0.12, -2.94, -0.48], ["Sb", 1.17, -1.04, 3.25], ["Se", 1.97, -2.88, 1.3], ["Se", 1.08, 3.19, -1.71], ["Se", -1.26, 2.97, 2.17], ["Se", -2.05, 1.07, -3.13], ["Se", -3.99, 1.02, -0.08], ["Sb", 1.13, 3.05, 3.13], ["Se", -1.97, -2.95, -2.9], ["Sb", -0.73, -1.06, -4.41], ["Sb", -2.34, 1.01, 4.04], ["Sb", 3.77, 1.02, -2.77]], "-1": [["Se", 0.74, -0.22, -2.2], ["Sb", -2.61, -0.17, 0.32], ["Sb", 1.23, -2.04, 1.29], ["Sb", 1.31, 2.03, 1.35], ["Se", -1.07, 1.94, 2.48], ["Se", -1.11, -2.15, 2.48], ["Se", 2.11, -0.09, 3.15], ["Sb", -0.87, 1.83, -3.23], ["Se", -3.06, 1.83, -1.45], ["Se", 0.21, 3.84, -0.63], ["Se", 3.95, -0.12, 0.05], ["Se", -3.03, -2.1, -1.46], ["Sb", -0.88, -2.21, -3.24], ["Se", 0.18, -4.05, -0.64], ["Sb", -2.2, 3.82, 0.34], ["Sb", -0.15, -0.11, 4.54]], "-3": [["Se", 0.17, -2.48, 0.11], ["Sb", -1.45, 0.21, 2.16], ["Sb", 2.73, 0.64, -0.3], ["Sb", -1.98, -1.13, -1.84], ["Se", -0.01, 2.85, 0.7], ["Se", 2.1, -1.33, -2.13], ["Se", -3.28, 0.83, -0.42], ["Sb", -1.93, 2.76, -1.69], ["Se", 0.74, 0.56, 3.72], ["Sb", -1.46, -2.88, 2.09], ["Se", 1.87, 2.64, -2.09], ["Se", -1.07, 0.75, -3.91], ["Se", 3.79, -1.35, 1.62], ["Sb", 2.89, -3.34, -0.36], ["Se", -3.2, -3.23, -0.34], ["Se", 3.75, 2.68, 1.71]]}}}, "notes": {"on all the methods": ["Charges from +3 to −3 were calculated, in a supercell of 60 atoms whose images lie 11.6 Å apart. There, at one mean-value k-point, away from Γ, VASP relaxed 256 defect structures with PBEsol, and then, with r²SCAN+rVV10, the best at each charge that the defect held. A relaxation stops, often at its first step in the second functional, once it is predicted to gain under 4 meV more in the first or 8 meV in the second (16 after its first step), and that gain is counted. One that runs out of steps may have up to 50 meV left. The size correction (after Kumagai and Oba) uses a static permittivity of 13 to 109 by axis. Of the structures in PBEsol, 168 began from random places, at charges of +3, +2, +1, 0, −1, −2 and −3, and 29 of these came to no usable end. An earlier best structure at each such charge was also relaxed further in PBEsol, towards a tolerance of 0.2 meV. Where PBEsol left other forms near the best there, the lowest few were relaxed in r²SCAN+rVV10 too. Last, ten in PBEsol began from the best structure of a nearby charge. That stage, with its finds carried to nearby charges, lowered the first supercell's own state by 0.17 eV at +3, 0.11 eV at +2 and 0.10 eV at 0. Since the first supercell's size can decide between close structures, one more of them, at a charge of +1, was relaxed in r²SCAN+rVV10 in a larger one too. No clearly lower state came of that.", "Only its likeliest places and some random ones were calculated, so a lower one may have been missed.", "A guest that takes a host atom's site, and leaves that atom between the others, can count as this defect too, but the search often misses such forms. The values aren't compared with those of the two as separate defects, which may cost less.", "Only the nearest neighbours are listed, so longer bonds may be left out.", "Every value leaves out spin–orbit coupling, which in r²SCAN+rVV10 narrows the host's gap by 0.09 eV (8%).", "The host was relaxed with its symmetry kept. On a coarser k-mesh that both codes took, VASP's gap with the supercell's PAW files differs from our DFT code's in HSE06 by −0.030 eV (−2.1%), and in DD-RSH-CAM by −0.054 eV (−4.0%). The conduction-band bottom is set by our DFT code's gap, so depths below it from VASP's cells would change by as much against VASP's own.", "DD-RSH-CAM's share of exact exchange comes from the electronic permittivity in r²SCAN, and wasn't made self-consistent. Fitted to the screening in the random-phase approximation on r²SCAN's bands, its inverse range is 1.19 Å⁻¹.", "The search can still miss a lower structure. In 91 settled defects of a random sample, twelve further random starting structures at each charge that they held lowered the least energy at some Fermi level by over 0.1 eV in 11, in r²SCAN's first supercell. The median of those falls was 0.4 eV (17% of the gap), and the largest 1.9 eV. Counting unstable charges too, 27 of 424 states fell by over 0.1 eV. This record's search had one more round than was tested there, and how often that still misses a structure wasn't measured.", "At a charge of +3, +2 and 0, the search's last stage replaced its earlier state, for a gain of under 0.5 eV. That earlier state could still be the lower in a larger supercell or a hybrid.", "To scale any error here, 0.1 eV is 7.1% of this crystal's gap in HSE06. The tests and other runs of ours that the methods' notes cite mostly used earlier builds of the programs."], "on r²SCAN+rVV10": ["Aligned by the mean electrostatic potential, HSE06's valence-band top lies 0.21 eV below r²SCAN+rVV10's, and its conduction-band bottom 0.12 eV above r²SCAN+rVV10's, whose gap is 1.09 eV with the supercell's settings. Unless it is said below, a deep level stays put while those edges move, so its depth changes by that edge's shift.", "With r²SCAN+rVV10, VASP also relaxed the states that are stable or nearly so in a larger supercell, of 120 atoms whose images lie 16.7 Å apart, and corrected them likewise. That changed their energies by +0.09 eV at +3, +0.10 eV at +2, +0.07 eV at +1, −0.12 eV at 0, +0.04 eV at −1, −0.01 eV at −2 and +0.09 eV at −3. In that cell they and the perfect crystal were last relaxed with four k-points in place of one, which by itself changed their energies by up to 0.03 eV. The results include those changes, while the structures and the relaxation that follows a capture are the first cell's. Any other charge takes the change of the nearest one that was repeated. Counting from the valence-band top, the first cell alone gave (+3/+1) at 0.74 eV; (+1/−1) at 0.79 eV; (−1/−3) at 1.24 eV.", "The level (+3/+1) takes more than one electron at once, but there the charge +2 lies 0.06 eV higher, so near that a negative U isn't shown. The level (+1/−1) takes more than one electron at once (negative U), and there the charge 0 lies 0.17 eV higher. The level (−1/−3) takes more than one electron at once (negative U), and there the charge −2 lies 0.37 eV higher.", "At a charge of −3, it has 2 Se at 2.49 to 2.93 Å and 3 Sb at 2.62 to 2.93 Å, and one Se atom has moved 1.3 Å away from it. At a charge of −1, it has 1 Se at 2.33 Å and 3 Sb at 2.64 to 2.77 Å, and one Se atom has moved 1.6 Å away from it. At a charge of +1, it has 3 Se at 2.39 to 2.89 Å and 1 Sb at 2.67 Å, and one Sb atom has moved 1.7 Å away from it. At a charge of +3, it has 2 Se at 2.35 to 2.39 Å and 1 Sb at 2.81 Å.", "At a charge of +2 the defect can capture an electron from the conduction-band bottom, which frees 0.75 eV. Its luminescence isn't settled, since too much of its relaxation depends on how the final state lies in the supercell. The atoms then rearrange, by 34.3 amu^½ Å in mass-weighted distance. An atom moves by 1.5 Å or more, even to the nearest copy of the final structure. Any error in HSE06's gap passes into these energies. The two charges' structures weren't found in matching places and orientations, and copies that are alike in the crystal can differ in energy in this supercell at its one k-point. So the final state was relaxed again from its copy nearest the initial structure, and ended 0.18 eV higher. This capture is at the level (+2/+1), 0.67 eV above the valence-band top and 0.75 eV below the conduction-band bottom. That isn't among the levels above, since the state at a charge of +2 misses being stable by 0.06 eV where it comes nearest. In that state, with one unpaired electron and 39% of the atoms' spin on one As and one Se, it has 2 Se at 2.38 to 2.43 Å and 1 Sb at 2.86 Å.", "That near the conduction-band bottom, and at so high a charge, (−1/−3) may not lie in the gap at all, given the error of the correction for the cell's size. The search stops at a charge of +3, though the defect may have more electrons to lose. So a level may be missing, and the formation energy too high where the Fermi level is low.", "With the Fermi level less than 0.28 eV above the valence-band top its energy is below zero, so it would form until it had pushed the Fermi level back.", "The chemical potentials rest on energies at 0 K in r²SCAN+rVV10, by our DFT code, of the elements, the host and any competing phases, each relaxed within its symmetry and searched for lower magnetic states in small cells. Those phases were picked from lists of known and predicted crystals by earlier calculations and learned potentials' estimates, so one may have been missed. Unmeasured cells that seem to be only the host with a little of the guest weren't counted."], "on HSE06": ["Our DFT code then relaxed the perfect cell and seven of the defect's structures in HSE06, on the same lattice but without dispersion forces. The perfect cell's atoms moved by up to 0.03 Å, which gained 0.14 eV, and the defect's structures were given the same moves beforehand. The valence-band top and the gap of 1.44 eV are HSE06's by our DFT code for the crystal's own cell, whose atoms were relaxed likewise, but on a k-mesh and with its symmetry kept. That widened the gap by 0.03 eV.", "At each structure's end our DFT code searched for a lower electronic state, with the net spin free. The atoms were held in that search, so it can miss a state that is lower only once they have moved. For the states that count it found none more than 0.03 eV lower.", "With r²SCAN+rVV10, VASP also relaxed the states that are stable or nearly so in a larger supercell, of 120 atoms whose images lie 16.7 Å apart, and corrected them likewise. That changed their energies by +0.09 eV at +3, +0.10 eV at +2, +0.07 eV at +1, −0.12 eV at 0, +0.04 eV at −1, −0.01 eV at −2 and +0.09 eV at −3. In that cell they and the perfect crystal were last relaxed with four k-points in place of one, which by itself changed their energies by up to 0.03 eV. HSE06 wasn't run in that cell, and its energies at those charges are given the same changes. Any other charge takes the change of the nearest one that was repeated.", "As the Fermi level rises through the gap, the defect's charge goes from +3 to +1, then −1, then −3. (+3/+1) lies 0.72 eV above the valence-band top and 0.72 eV below the conduction-band bottom. It takes more than one electron at once (negative U), and there the charge +2 lies 0.14 eV higher. (+1/−1) lies 0.89 eV above the valence-band top and 0.55 eV below the conduction-band bottom. It takes more than one electron at once (negative U), and there the charge 0 lies 0.13 eV higher. (−1/−3) lies 1.32 eV above the valence-band top and 0.12 eV below the conduction-band bottom. It takes more than one electron at once (negative U), and there the charge −2 lies 0.38 eV higher.", "Counting from the valence-band top, the study from r²SCAN+rVV10's energies, in HSE06's gap of 1.41 eV on r²SCAN's structure, has (+3/+1) at 0.73 eV; (+1/−1) at 0.78 eV; (−1/−3) at 1.27 eV.", "At a charge of −3, it has 2 Se at 2.46 to 2.96 Å and 3 Sb at 2.61 to 2.93 Å, and one Se atom has moved 1.4 Å away from it. At a charge of −1, it has 1 Se at 2.32 Å and 3 Sb at 2.62 to 2.76 Å, and one Se atom has moved 1.6 Å away from it. At a charge of +1, it has 2 Se at 2.38 to 2.43 Å and 1 Sb at 2.68 Å, and one Sb atom has moved 1.7 Å away from it. At a charge of +3, it has 2 Se at 2.33 to 2.37 Å and 1 Sb at 2.81 Å.", "The defect's own relaxation in HSE06 gained 0.05 eV at +3, 0.04 eV at +2, 0.04 eV at +1, 0.02 eV at 0, 0.03 eV at −1, 0.03 eV at −2 and 0.04 eV at −3.", "The following capture's numbers are only for information, and aren't settled, since one of its two states isn't counted as stable. At a charge of −1 the defect can capture a hole from the valence-band top, which frees 0.76 eV. The atoms then rearrange, by 43.7 amu^½ Å in mass-weighted distance, and give 0.26 eV to phonons, so the emission peaks at 0.50 eV. Of that relaxation, 0.08 eV is the correction for the cell's size, mostly for the ions' polarisation beyond it. The motion and its forces are only those within the cell. An atom moves by 1.5 Å or more, even to the nearest copy of the final structure. By the forces that set off that motion, the phonons' mean energy is 13 meV, and so the Huang–Rhys factor is 19. That makes the band 0.14 eV wide at half its height in the cold, and 0.27 eV at 300 K. The two states' parabolas cross 0.25 eV up, which is the classical barrier to capture without light. Any error in HSE06's gap passes into these energies. This capture is at the level (0/−1), 0.76 eV above the valence-band top and 0.69 eV below the conduction-band bottom. That isn't among the levels above, since the state at a charge of 0 misses being stable by 0.13 eV where it comes nearest. In that state, with one unpaired electron and 33% of the atoms' spin on one As, it has 1 Se at 2.34 Å and 1 Sb at 2.63 Å, and one Se atom has moved 1.0 Å away from it.", "That near the conduction-band bottom, and at so high a charge, (−1/−3) may not lie in the gap at all, given the error of the correction for the cell's size. The search stops at a charge of +3, though the defect may have more electrons to lose. So a level may be missing where the Fermi level is low."], "on DD-RSH-CAM": ["Our DFT code then relaxed the perfect cell and seven of the defect's structures in DD-RSH-CAM, on the same lattice but without dispersion forces. The perfect cell's atoms moved by up to 0.03 Å, which gained 0.07 eV, and the defect's structures were given the same moves beforehand. The valence-band top and the gap of 1.37 eV are DD-RSH-CAM's by our DFT code for the crystal's own cell, whose atoms were relaxed likewise, but on a k-mesh and with its symmetry kept. That widened the gap by 0.02 eV. DD-RSH-CAM's share of exact exchange falls from 100% at short range to 7% at long range, which is the inverse of the crystal's electronic permittivity, and is half way between at 0.4 Å.", "At each structure's end our DFT code searched for a lower electronic state, with the net spin free. The atoms were held in that search, so it can miss a state that is lower only once they have moved. For the states that count it found none more than 0.03 eV lower.", "With r²SCAN+rVV10, VASP also relaxed the states that are stable or nearly so in a larger supercell, of 120 atoms whose images lie 16.7 Å apart, and corrected them likewise. That changed their energies by +0.09 eV at +3, +0.10 eV at +2, +0.07 eV at +1, −0.12 eV at 0, +0.04 eV at −1, −0.01 eV at −2 and +0.09 eV at −3. In that cell they and the perfect crystal were last relaxed with four k-points in place of one, which by itself changed their energies by up to 0.03 eV. DD-RSH-CAM wasn't run in that cell, and its energies at those charges are given the same changes. Any other charge takes the change of the nearest one that was repeated.", "As the Fermi level rises through the gap, the defect's charge goes from +3 to +1, then −1, then −3. (+3/+1) lies 0.69 eV above the valence-band top and 0.68 eV below the conduction-band bottom. It takes more than one electron at once (negative U), and there the charge +2 lies 0.12 eV higher. (+1/−1) lies 0.84 eV above the valence-band top and 0.53 eV below the conduction-band bottom. It takes more than one electron at once (negative U), and there the charge 0 lies 0.15 eV higher. (−1/−3) lies 1.27 eV above the valence-band top and 0.11 eV below the conduction-band bottom. It takes more than one electron at once (negative U), and there the charge −2 lies 0.37 eV higher.", "Counting from the valence-band top, the study from r²SCAN+rVV10's energies, in HSE06's gap of 1.4 eV, has (+3/+1) at 0.73 eV; (+1/−1) at 0.78 eV; (−1/−3) at 1.27 eV. That puts (+3/+1) 0.68 eV, (+1/−1) 0.64 eV and (−1/−3) 0.15 eV below HSE06's conduction-band bottom.", "At a charge of −3, it has 2 Se at 2.47 to 2.95 Å and 3 Sb at 2.62 to 2.92 Å, and one Se atom has moved 1.4 Å away from it. At a charge of −1, it has 1 Se at 2.32 Å and 3 Sb at 2.63 to 2.77 Å, and one Se atom has moved 1.6 Å away from it. At a charge of +1, it has 3 Se at 2.38 to 2.90 Å and 1 Sb at 2.69 Å, and one Sb atom has moved 1.7 Å away from it. At a charge of +3, it has 2 Se at 2.33 to 2.38 Å and 1 Sb at 2.82 Å.", "The defect's own relaxation in DD-RSH-CAM gained 0.03 eV at +3, 0.03 eV at +2, 0.03 eV at +1, 0.01 eV at 0, 0.02 eV at −1, 0.01 eV at −2 and 0.03 eV at −3.", "The following capture's numbers are only for information, and aren't settled, since one of its two states isn't counted as stable. At a charge of −1 the defect can capture a hole from the valence-band top, which frees 0.69 eV. The atoms then rearrange, by 43.7 amu^½ Å in mass-weighted distance, and give 0.19 eV to phonons, so the emission peaks at 0.50 eV. Of that relaxation, 0.07 eV is the correction for the cell's size, mostly for the ions' polarisation beyond it. The motion and its forces are only those within the cell. An atom moves by 1.5 Å or more, even to the nearest copy of the final structure. By the forces that set off that motion, the phonons' mean energy is 15 meV, and so the Huang–Rhys factor is 13. That makes the band 0.13 eV wide at half its height in the cold, and 0.24 eV at 300 K. The two states' parabolas cross 0.32 eV up, which is the classical barrier to capture without light. Any error in DD-RSH-CAM's gap passes into these energies. This capture is at the level (0/−1), 0.69 eV above the valence-band top and 0.68 eV below the conduction-band bottom. That isn't among the levels above, since the state at a charge of 0 misses being stable by 0.15 eV where it comes nearest. In that state, with one unpaired electron and 43% of the atoms' spin on one As and one Se, it has 1 Se at 2.35 Å and 1 Sb at 2.64 Å, and one Se atom has moved 1.0 Å away from it.", "That near the conduction-band bottom, and at so high a charge, (−1/−3) may not lie in the gap at all, given the error of the correction for the cell's size. The search stops at a charge of +3, though the defect may have more electrons to lose. So a level may be missing where the Fermi level is low."]}, "run_times": ["HSE06 single point, with a search for lower states, in our DFT code, 2 runs (60 to 61 atoms): 223 to 364 s each on 8 vCPUs (AMD EPYC).", "HSE06 relaxation, with a search for lower states, in our DFT code, 9 runs (60 to 61 atoms): 258 to 1,074 s each on 8 vCPUs (AMD EPYC, Intel Xeon).", "HSE06 band edges of the host in our DFT code (20 atoms): 21 s on 16 vCPUs (AMD EPYC).", "HSE06 relaxation of the host's own cell in our DFT code (20 atoms): 90 s on 8 vCPUs (AMD EPYC).", "HSE06 band edges of the host in our DFT code (20 atoms): 42 s on 8 vCPUs (Intel Xeon).", "DD-RSH-CAM single point, with a search for lower states, in our DFT code, 2 runs (60 to 61 atoms): 271 to 2,994 s each on 8 vCPUs (AMD EPYC, Intel Xeon).", "DD-RSH-CAM relaxation, with a search for lower states, in our DFT code, 9 runs (60 to 61 atoms): 269 to 1,536 s each on 8 vCPUs (AMD EPYC, Intel Xeon).", "DD-RSH-CAM band edges of the host in our DFT code (20 atoms): 33 s on 16 vCPUs (AMD EPYC).", "DD-RSH-CAM relaxation of the host's own cell in our DFT code (20 atoms): 147 s on 8 vCPUs (AMD EPYC).", "DD-RSH-CAM band edges of the host in our DFT code (20 atoms): 92 s on 8 vCPUs (AMD EPYC).", "HSE06 single point of a reference in our DFT code (2 atoms): 28 s on 8 vCPUs (AMD EPYC).", "r²SCAN+rVV10 single point, with a search for lower states, in our DFT code, 5 runs (60 to 61 atoms): 56 to 104 s each on 8 vCPUs (AMD EPYC, Intel Xeon).", "r²SCAN+rVV10 single point of a reference in our DFT code (2 atoms): 7 s on 8 vCPUs (Intel Xeon)."]}